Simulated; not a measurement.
{"formula": "La2Ru2Ga3", "space_group": "P-1", "property": "electric field gradients and quadrupole couplings", "method": {"name": "r²SCAN", "program": "dft", "known_error": "In our tests on 74 crystals, 83 quadrupole couplings of various elements lay typically 10% from the measured ones, and within 25% four times in five, though small ones can be far off."}, "notes": ["The gradients are for atoms at rest. Vzz is the tensor's principal value of largest size. A coupling is the size of eQVzz/h, for the isotope's tabulated quadrupole moment Q (Stone, IAEA, INDC(NDS)-0833, 2021). A site's number counts its element's sites in the structure's order."], "caution": "Some of these results are doubtful; see the notes after them.", "structure": {"cell": {"a": 4.103, "b": 5.433, "c": 7.297, "alpha": 70.64, "beta": 75.35, "gamma": 70.74}, "sites": [["La", "2i", 0.3825, 0.5262, 0.7592], ["Ru", "2i", 0.3975, 0.0326, 0.2073], ["Ga", "1a", 0, 0, 0], ["Ga", "2i", 0.1333, 0.1508, 0.5591]], "relaxed_in": "r²SCAN", "starting_structure": "a calculated one from the Alexandria database"}, "values": {"sites": {"La": {"Vzz_1e21_V_per_m2": -8.38, "asymmetry": 0.8, "isotope": "139La", "quadrupole_coupling_size_MHz": 41.7, "highest_NQR_line_MHz": 8.33}, "Ru": {"Vzz_1e21_V_per_m2": 13.8, "asymmetry": 0.59, "isotope": "101Ru", "quadrupole_coupling_size_MHz": 154, "highest_NQR_line_MHz": 43.5}, "Ga1": {"Vzz_1e21_V_per_m2": 12.2, "asymmetry": 0.79, "Vzz_axis": "at 81° to its shortest bond (to Ru)", "isotope": "69Ga", "quadrupole_coupling_size_MHz": 50.4, "highest_NQR_line_MHz": 27.7}, "Ga2": {"Vzz_1e21_V_per_m2": 5.67, "asymmetry": 0.55, "Vzz_axis": "at 72° to its shortest bond (to Ru)", "isotope": "69Ga", "quadrupole_coupling_size_MHz": 23.4, "highest_NQR_line_MHz": 12.3}}}, "ground_state": {"method": "r²SCAN", "program": "dft", "energy_above_hull_meV_per_atom": 50, "magnetic_order": "none"}, "notes_on_the_results": {"notes": ["By Löwdin's projections, Ga1's p orbital along the axis of Vzz holds 0.61 electrons, and the two across it 0.79 each on average; Ga2's p orbital along the axis of Vzz holds 0.67 electrons, and the two across it 0.72 each on average. These counts move charge from anions to cations, so they compare only between sites with like neighbours, and to about 0.03 electron. In our tests an imbalance of under 0.2 electron followed the gradient poorly.", "At La and Ru, a coarser mesh of k-points may change the gradient by up to a quarter, or by 0.04 × 10²¹ V/m² where it is small.", "Where the asymmetry is near 1, Vzz's sign and axis say little."]}, "run_times": {"this_property": ["r²SCAN single point with electric field gradients, 2 runs (7 atoms): 31 s (1,512 k-points) and 72 s (3,000 k-points) on 16 vCPUs (AMD EPYC).", "r²SCAN single point (7 atoms, 648 k-points): 24 s on 16 vCPUs (AMD EPYC).", "Together these used 34 vCPU-minutes."]}}